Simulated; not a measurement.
{"formula": "MgRhPdCu", "space_group": "F-43m", "property": "plasma frequency and Fermi velocity", "method": {"name": "r²SCAN", "program": "The DFT code and BoltzTraP2 26.3.1", "known_error": "In our tests on 28 metals, its plasma frequencies missed the measured ones by 13% in the median and were mostly too high, most of all in the magnets Fe and FeSn, at 1.7 and 2.6 times the measured."}, "notes": ["BoltzTraP2 interpolated the bands from 286 irreducible k-points. The sums over the Fermi surface are at 300 K, without spin–orbit coupling. The plasma frequency is Drude's, unscreened. All electrons are taken to have one mean free path λ, which isn't calculated. Correlations that make electrons heavier are left out."], "structure": {"cell": {"a": 6.062}, "sites": [["Mg", "4a", 0, 0, 0], ["Rh", "4c", 0.25, 0.25, 0.25], ["Pd", "4d", 0.75, 0.75, 0.75], ["Cu", "4b", 0.5, 0.5, 0.5]], "relaxed_in": "r²SCAN", "starting_structure": "a calculated one from the Alexandria database"}, "values": {"plasma_frequency_eV": 4.93, "rms_fermi_velocity_1e5_m_per_s": 4.0, "resistivity_times_mean_free_path_1e-16_ohm_m2": 8.8}, "ground_state": {"method": "r²SCAN", "program": "dft", "energy_above_hull_meV_per_atom": 91, "magnetic_order": "none"}, "notes_on_the_results": {"notes": ["On their own k-mesh, these sums have 0.81 states per eV and atom at the Fermi level."]}, "run_times": {"this_property": ["r²SCAN single point with band energies, 5 runs (4 atoms, 9×9×9 k-mesh): from 8 s (bands at 56 k-points) to 26 s (bands at 320 k-points) on 4 vCPUs (Intel Xeon), summing to 77 s.", "BoltzTraP2, band interpolation and Boltzmann transport, 3 runs (4 atoms, 3 bands): from 9 s (286 irreducible k-points) to 11 s (120 irreducible k-points) on 4 vCPUs (AMD EPYC), summing to 31 s.", "Together these used 7.2 vCPU-minutes."]}}